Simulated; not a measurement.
{"formula": "ZnV3(P2O7)2", "space_group": "P2_1/c", "property": "electric field gradients and quadrupole couplings", "method": {"name": "r²SCAN+U (U = 1 eV on V)", "program": "dft", "known_error": "In our tests on 74 crystals, none a known magnet or with a U, 83 quadrupole couplings lay typically 10% from the measured ones, but small ones can be far off, and in four salts with nearly degenerate d orbitals Fe's Mössbauer splittings were mostly 1.6 to 3 times too large."}, "notes": ["The gradients are for atoms at rest. Vzz is the tensor's principal value of largest size. A coupling is the size of eQVzz/h, for the isotope's tabulated quadrupole moment Q (Stone, IAEA, INDC(NDS)-0833, 2021). A site's number counts its element's sites in the structure's order.", "The gradients are those of the magnetic state, whose order, uneven filling of the orbitals or slight distortion can give a site a gradient or an asymmetry that the structure's symmetry forbids. Where it makes a site's atoms differ, the largest is given. An NQR line leaves out the hyperfine field of that order, which would split it.", "The remaining notes are on the crystal's structure and ground state.", "In our tests on oxides, the gap in r²SCAN with a U missed measured ones by 0.5 eV on average, and was about as often too wide as too narrow.", "r²SCAN+U can choose the wrong magnetic order, or give one to a crystal that really has none."], "caution": "Some of these results are doubtful; see the notes after them.", "values": {"sites": {"Zn": {"Vzz_1e21_V_per_m2": 7.33, "asymmetry": 0.48, "isotope": "67Zn", "quadrupole_coupling_size_MHz": 21.6, "highest_NQR_line_MHz": 6.23}, "V1": {"Vzz_1e21_V_per_m2": -4.05, "asymmetry": 0.46, "Vzz_axis": "towards a neighbouring O", "isotope": "51V", "quadrupole_coupling_size_MHz": 5.09, "highest_NQR_line_MHz": 1.07}, "V2": {"Vzz_1e21_V_per_m2": 2.02, "asymmetry": 0.83, "isotope": "51V", "quadrupole_coupling_size_MHz": 2.54, "highest_NQR_line_MHz": 0.504}, "P1": {"Vzz_1e21_V_per_m2": 6.84, "asymmetry": 0.59}, "P2": {"Vzz_1e21_V_per_m2": 5.58, "asymmetry": 0.22}, "O1": {"Vzz_1e21_V_per_m2": 8.16, "asymmetry": 0.29, "isotope": "17O", "quadrupole_coupling_size_MHz": 5.05, "highest_NQR_line_MHz": 1.49}, "O2": {"Vzz_1e21_V_per_m2": 9.4, "asymmetry": 0.81, "isotope": "17O", "quadrupole_coupling_size_MHz": 5.82, "highest_NQR_line_MHz": 1.59}, "O3": {"Vzz_1e21_V_per_m2": 13.5, "asymmetry": 0.33, "isotope": "17O", "quadrupole_coupling_size_MHz": 8.37, "highest_NQR_line_MHz": 2.46}, "O4": {"Vzz_1e21_V_per_m2": 8.46, "asymmetry": 0.18, "isotope": "17O", "quadrupole_coupling_size_MHz": 5.24, "highest_NQR_line_MHz": 1.56}, "O5": {"Vzz_1e21_V_per_m2": 9.28, "asymmetry": 0.95, "isotope": "17O", "quadrupole_coupling_size_MHz": 5.74, "highest_NQR_line_MHz": 1.53}, "O6": {"Vzz_1e21_V_per_m2": 8.85, "asymmetry": 0.76, "isotope": "17O", "quadrupole_coupling_size_MHz": 5.48, "highest_NQR_line_MHz": 1.51}, "O7": {"Vzz_1e21_V_per_m2": 10.2, "asymmetry": 0.57, "isotope": "17O", "quadrupole_coupling_size_MHz": 6.33, "highest_NQR_line_MHz": 1.8}}}, "structure": {"cell": {"a": 7.238, "b": 7.34, "c": 9.751, "beta": 112.48}, "sites": [["Zn", "2a", 0, 0, 0], ["V", "2b", 0.5, 0, 0], ["V", "4e", 0.3211, 0.1361, 0.4845], ["P", "4e", 0.0815, 0.0911, 0.6971], ["P", "4e", 0.3538, 0.7063, 0.1817], ["O", "4e", 0.1326, 0.5556, 0.8303], ["O", "4e", 0.1276, 0.237, 0.6032], ["O", "4e", 0.1515, 0.6001, 0.1527], ["O", "4e", 0.2075, 0.1156, 0.8652], ["O", "4e", 0.2902, 0.6139, 0.5973], ["O", "4e", 0.47, 0.5896, 0.1137], ["O", "4e", 0.4585, 0.7158, 0.3489]], "relaxed_in": "r²SCAN+U (U = 1 eV on V)", "starting_structure": "a calculated one from the Materials Project"}, "ground_state": {"method": "r²SCAN+U", "program": "dft", "energy_above_hull_meV_per_atom": 71, "magnetic_order": "antiferromagnetic"}, "notes_on_the_results": {"notes": ["By Löwdin's projections, V1's d orbitals hold 3.53 electrons, and dxy + dx²−y² − (dxz + dyz)/2 − dz² is −0.08, with z along the axis of Vzz; V2's d orbitals hold 3.53 electrons, and dxy + dx²−y² − (dxz + dyz)/2 − dz² is −0.03, with z along the axis of Vzz. These counts move charge from anions to cations, so they compare only between sites with like neighbours, and to about 0.03 electron. A positive imbalance makes Vzz more positive, but uneven p orbitals, which aren't counted, often outweigh it.", "Where the asymmetry is near 1, Vzz's sign and axis say little."]}, "run_times": {"this_property": ["r²SCAN+U single point with electric field gradients (88 atoms, 40 k-points, spin-polarised): 7.7 min on 16 vCPUs (AMD EPYC).", "r²SCAN+U single point (88 atoms, 40 k-points, spin-polarised): 9.6 min on 16 vCPUs (AMD EPYC).", "Together these used 4.6 vCPU-hours."]}}